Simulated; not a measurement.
{"formula": "ScAu6Zn5", "space_group": "Cmmm", "property": "plasma frequency and Fermi velocity", "method": {"name": "r²SCAN", "program": "The DFT code and BoltzTraP2 26.3.1", "known_error": "In our tests on 28 metals, its plasma frequencies missed the measured ones by 13% in the median and were mostly too high, most of all in the magnets Fe and FeSn, at 1.7 and 2.6 times the measured."}, "notes": ["BoltzTraP2 interpolated the bands from 3381 irreducible k-points. The sums over the Fermi surface are at 300 K, without spin–orbit coupling. The plasma frequency is Drude's, unscreened. All electrons are taken to have one mean free path λ, which isn't calculated. Correlations that make electrons heavier are left out."], "values": {"plasma_frequency_eV": 5.86, "rms_fermi_velocity_1e5_m_per_s": 8.4, "resistivity_times_mean_free_path_1e-16_ohm_m2": 12.8, "lowest_plasma_frequency_eV": 5.18, "highest_plasma_frequency_eV": 6.46, "resistivity_times_mean_free_path_along_best_axis_1e-16_ohm_m2": 10.9, "resistivity_times_mean_free_path_along_worst_axis_1e-16_ohm_m2": 15.1}, "structure": {"cell": {"a": 4.562, "b": 13.59, "c": 6.289}, "sites": [["Sc", "2a", 0, 0, 0], ["Au", "4l", 0, 0.5, 0.2602], ["Au", "8n", 0, 0.1732, 0.2532], ["Zn", "2d", 0, 0, 0.5], ["Zn", "4i", 0, 0.3383, 0], ["Zn", "4j", 0, 0.3377, 0.5]], "relaxed_in": "r²SCAN", "starting_structure": "a calculated one from the Alexandria database"}, "ground_state": {"method": "r²SCAN", "program": "dft", "energy_above_hull_meV_per_atom": 41, "magnetic_order": "none"}, "notes_on_the_results": {"notes": ["The plasma frequency is 6.46 eV along a, 5.87 along c and 5.18 along b, with a root mean square of 5.86. On their own k-mesh, these sums have 0.30 states per eV and atom at the Fermi level.", "The resistivity times λ is 10.9 × 10⁻¹⁶ Ω m² along a, 13.1 along c and 15.1 along b, with a harmonic mean of 12.8."]}, "run_times": {"this_property": ["r²SCAN single point with band energies, 13 runs (12 atoms, 216 k-points): from 9 s (bands at 80 k-points) to 45 s (bands at 478 k-points) on 16 vCPUs, summing to 5.1 min.", "BoltzTraP2, band interpolation and Boltzmann transport, 4 runs (12 atoms, 7 bands): from 10 s (80 irreducible k-points) to 19 s (1,222 irreducible k-points) on 4 vCPUs, summing to 54 s.", "BoltzTraP2, band interpolation and Boltzmann transport (12 atoms, 7 bands, 3,381 irreducible k-points): 50 s on 32 vCPUs (Intel Xeon).", "Together these used 1.9 vCPU-hours."]}}